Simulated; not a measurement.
{"material": "Ni(111) on SiO₂(100) (rutile structure)", "family": "metal films on oxides and halides", "design": {"metal": "Ni(111)", "substrate": "r-SiO2(100)"}, "interface": "Ni(111) on SiO₂(100) (rutile structure)", "metal_structure": "fcc", "model": "A clean film on a clean face, at 0 K. It is strained to a common cell with at least six of its atoms to a layer, and never to a smaller one or a multiple of that, even where the two lattices match, so it usually meets the face at many different sites. The work of adhesion is the work to part them, or twice the metal's surface energy if that is less. The contact angle follows from it by the Young–Dupré equation.", "method": "r²SCAN+rVV10 with PAW at 450 eV, in the DFT code. The learned potential PET-MAD searched for the face's reconstruction and the film's placing, and DFT relaxed the lowest that it found, with the ceramic's lower half held and the film's outer layers rigid. There is no dipole correction. Each material's crystal and surface energy, and an insulator's band edges, were calculated once beforehand, and aren't among this design's timed runs.", "check_against_measurements": {"summary": "The work of adhesion was compared with published wetting, mostly read at second hand (Harding 1970, Ogino 1973, Li 1992, Gladkikh 2015, and others). Nearly all is of liquid drops, whose works were divided by 0.78, the median ratio of the liquids' measured tensions to the calculated surface energies. On 46 pairs, changes were 0.73 J/m² off, against 0.84 for predicting none, but changes of substrate alone were no better than predicting none, and Fe, Co and Ni on silica came out about 1 J/m² too low. So the least change is supported only for a change of metal. A single contact angle, fitted to all pairs, does better, at 0.60. Pairs that reacted in the laboratory were left out, though some are allowed here, such as Ti on MgO. The angle was not scored, and the height and the barrier are unchecked. Three pairs that were found later, on Y₂O₃ and BaTiO₃, were missed by 0.4 to 0.6 J/m², and leave those figures nearly as they are. Only 16 of the listed crystals were compared, so the rest are unchecked, as are films of Sb, Bi and compounds.", "properties": {"work of adhesion": {"bar": "missed, with an error in a change of 0.73 J/m² where at most 0.45 was allowed, and 73% of signs right where 80% were needed", "least_change_taken_as_resolved": "0.8 J/m²"}}, "failed": {"a work of adhesion's change between two substrates": "an error in a change of 0.68 J/m², against a bar of 0.45 and 0.60 for predicting no change"}}, "known_limit": "The work to part is the strained film's, while the metal's surface energy is the unstrained one. The contact angle, the cap on the work of adhesion and any interface energy therefore mix the two, and may be biased where the strain changes the film's area by over 5%, as it does in this cell. The size of that bias wasn't calculated.", "warnings": ["The pair was screened for reactions by a potential with no spin, which can miss this metal's."], "work_of_adhesion_J_per_m2": 0.65, "work_to_part_J_per_m2": 0.65, "work_to_part_before_sides_relax_J_per_m2": 2.05, "work_to_part_by_PET_MAD_J_per_m2": 0.31, "given_back_as_sides_relax_J_per_m2": {"film": 0.07, "ceramic": 1.32}, "contact_angle_degrees": 138, "metal_surface_energy_J_per_m2": 2.47, "ceramic_surface_energy_mean_of_both_faces_J_per_m2": 1.63, "first_layer_above_highest_ceramic_atom_angstrom": 1.92, "first_layer_to_nearest_ceramic_atom": {"Ni–O": {"least_angstrom": 2.03, "mean_angstrom": 2.43, "film_atoms": 10, "film_atoms_near_the_least": 5, "near_means_within_angstrom": 0.35}, "Ni–Si": {"least_angstrom": 2.27, "mean_angstrom": 3.17, "film_atoms": 10, "film_atoms_near_the_least": 1, "near_means_within_angstrom": 0.35}}, "in_the_top_angstrom_of_a_cell_of_the_bare_face": "1 O and 1 Si", "area_angstrom2": 55.7, "film_principal_strains": [0.0481, 0.0214], "angle_as_laid_between_film_shortest_in_plane_bond_and_face_shortest_repeat_degrees": 19.2, "k_mesh": [4, 3, 1], "electron_barrier_with_HSE06_edges_eV": 3.61, "ceramic_HSE06_gap_on_its_mesh_eV": 7.74, "barrier_range_over_the_middle_atoms_eV": 2.15, "barrier_definition": "The bulk's HSE06 conduction edge, lined up on the electrostatic potential at the slab's middle atoms, less the slab's r²SCAN+rVV10 Fermi level. The range is the span of those atoms' line-ups. That span is between single sites of a thin, relaxed slab, and isn't the mean's error. In 173 test designs the innermost atoms alone moved the mean by at most about 0.25 eV.", "bulk_HSE06_and_r2SCAN_edges_seconds_on_16_CPUs": 4, "crystals": ["SiO₂ is indexed in P42/mnm, with a = 4.175 Å, c = 2.668 Å, as DFT relaxed it. It started from the Crystallography Open Database's entry 9005796, which PET-MAD relaxed first."], "structure_relaxed_by_PET_MAD": {"cell_angstrom": [[-4.175, -5.336, 0.0], [8.351, -2.668, 0.0], [0.0, 0.0, 27.069]], "elements": ["O", "O", "O", "O", "O", "Si", "Si", "Si", "Si", "Si", "O", "O", "O", "O", "O", "O", "O", "O", "O", "O", "Si", "Si", "Si", "Si", "Si", "O", "O", "O", "O", "O", "O", "O", "O", "O", "O", "Si", "Si", "Si", "Si", "Si", "O", "O", "O", "O", "O", "O", "O", "O", "O", "O", "Si", "Si", "Si", "Si", "Si", "O", "O", "O", "O", "O", "Ni", "Ni", "Ni", "Ni", "Ni", "Ni", "Ni", "Ni", "Ni", "Ni", "Ni", "Ni", "Ni", "Ni", "Ni", "Ni", "Ni", "Ni", "Ni", "Ni", "Ni", "Ni", "Ni", "Ni", "Ni", "Ni", "Ni", "Ni", "Ni", "Ni", "Ni", "Ni", "Ni", "Ni", "Ni", "Ni", "Ni", "Ni", "Ni", "Ni"], "positions_angstrom": [[0.577, -4.003, 5.5], [4.752, -6.671, 5.5], [0.577, -1.336, 5.5], [4.752, -4.003, 5.5], [0.577, -6.671, 5.5], [4.276, -5.337, 6.406], [0.1, -5.337, 6.406], [4.276, -2.669, 6.406], [0.1, -2.669, 6.406], [-4.075, -5.337, 6.406], [3.252, -4.002, 7.15], [-0.924, -4.002, 7.15], [3.252, -1.334, 7.15], [-0.924, -1.334, 7.15], [3.252, -6.67, 7.15], [1.236, -5.336, 7.694], [-2.939, -5.336, 7.694], [1.236, -2.668, 7.694], [5.412, -5.336, 7.694], [5.412, -2.668, 7.694], [2.095, -4.002, 8.477], [-2.08, -4.002, 8.477], [2.095, -1.334, 8.477], [6.271, -4.002, 8.477], [2.095, -6.67, 8.477], [2.899, -5.336, 9.29], [-1.277, -5.336, 9.29], [2.899, -2.668, 9.29], [-1.277, -2.668, 9.29], [7.074, -2.668, 9.29], [0.818, -4.002, 9.817], [4.987, -6.671, 9.814], [0.814, -1.335, 9.816], [4.992, -4.001, 9.815], [0.821, -6.67, 9.816], [4.15, -5.336, 10.564], [-0.016, -5.335, 10.569], [4.156, -2.667, 10.565], [-0.021, -2.669, 10.568], [-4.202, -5.338, 10.565], [3.292, -3.999, 11.377], [-0.883, -3.998, 11.378], [3.294, -1.331, 11.369], [-0.886, -1.342, 11.384], [3.289, -6.674, 11.384], [1.131, -5.336, 11.978], [-3.045, -5.338, 11.96], [1.136, -2.667, 11.974], [5.301, -5.338, 11.958], [5.308, -2.669, 11.978], [2.153, -3.995, 12.649], [-2.041, -4.01, 12.632], [2.152, -1.325, 12.634], [6.306, -4.012, 12.64], [2.149, -6.671, 12.658], [2.699, -5.33, 13.572], [-1.484, -5.328, 13.56], [2.71, -2.642, 13.562], [-1.529, -2.688, 13.589], [6.867, -2.697, 13.58], [4.611, -10.563, 15.755], [5.437, -8.165, 15.724], [2.143, -11.006, 15.642], [7.079, -10.15, 15.662], [3.741, -12.996, 15.687], [8.8, -11.892, 15.783], [9.534, -9.507, 15.796], [6.227, -12.517, 15.742], [11.303, -11.216, 15.65], [8.015, -14.238, 15.75], [3.477, -11.522, 17.631], [4.311, -9.08, 17.619], [1.026, -12.01, 17.615], [5.981, -10.993, 17.639], [6.822, -8.615, 17.623], [7.664, -12.837, 17.668], [8.477, -10.447, 17.673], [5.12, -13.368, 17.654], [10.21, -12.286, 17.628], [11.012, -9.881, 17.651], [2.385, -12.46, 19.568], [3.22, -10.058, 19.568], [4.055, -7.657, 19.568], [4.89, -11.926, 19.568], [5.726, -9.525, 19.568], [6.561, -13.794, 19.568], [7.396, -11.392, 19.568], [8.231, -8.991, 19.568], [9.066, -13.26, 19.568], [9.901, -10.859, 19.568], [4.612, -10.503, 21.569], [5.447, -8.102, 21.569], [2.107, -11.037, 21.569], [7.117, -9.97, 21.569], [3.777, -12.904, 21.569], [8.788, -11.837, 21.569], [9.623, -9.436, 21.569], [6.282, -12.371, 21.569], [11.293, -11.304, 21.569], [7.952, -14.238, 21.569]]}, "structure_relaxed_by_DFT": {"cell_angstrom": [[-4.175, -5.336, 0.0], [8.351, -2.668, 0.0], [0.0, 0.0, 27.069]], "elements": ["O", "O", "O", "O", "O", "Si", "Si", "Si", "Si", "Si", "O", "O", "O", "O", "O", "O", "O", "O", "O", "O", "Si", "Si", "Si", "Si", "Si", "O", "O", "O", "O", "O", "O", "O", "O", "O", "O", "Si", "Si", "Si", "Si", "Si", "O", "O", "O", "O", "O", "O", "O", "O", "O", "O", "Si", "Si", "Si", "Si", "Si", "O", "O", "O", "O", "O", "Ni", "Ni", "Ni", "Ni", "Ni", "Ni", "Ni", "Ni", "Ni", "Ni", "Ni", "Ni", "Ni", "Ni", "Ni", "Ni", "Ni", "Ni", "Ni", "Ni", "Ni", "Ni", "Ni", "Ni", "Ni", "Ni", "Ni", "Ni", "Ni", "Ni", "Ni", "Ni", "Ni", "Ni", "Ni", "Ni", "Ni", "Ni", "Ni", "Ni"], "positions_angstrom": [[0.577, -4.003, 5.5], [4.752, -6.671, 5.5], [0.577, -1.336, 5.5], [4.752, -4.003, 5.5], [0.577, -6.671, 5.5], [4.276, -5.337, 6.406], [0.1, -5.337, 6.406], [4.276, -2.669, 6.406], [0.1, -2.669, 6.406], [-4.075, -5.337, 6.406], [3.252, -4.002, 7.15], [-0.924, -4.002, 7.15], [3.252, -1.334, 7.15], [-0.924, -1.334, 7.15], [3.252, -6.67, 7.15], [1.236, -5.336, 7.694], [-2.939, -5.336, 7.694], [1.236, -2.668, 7.694], [5.412, -5.336, 7.694], [5.412, -2.668, 7.694], [2.095, -4.002, 8.477], [-2.08, -4.002, 8.477], [2.095, -1.334, 8.477], [6.271, -4.002, 8.477], [2.095, -6.67, 8.477], [2.899, -5.336, 9.29], [-1.277, -5.336, 9.29], [2.899, -2.668, 9.29], [-1.277, -2.668, 9.29], [7.074, -2.668, 9.29], [0.823, -4.005, 9.792], [5.02, -6.669, 9.75], [0.809, -1.321, 9.775], [4.994, -4.01, 9.802], [0.835, -6.673, 9.822], [4.13, -5.39, 10.592], [0.025, -5.334, 10.607], [4.204, -2.687, 10.607], [-0.005, -2.651, 10.546], [-4.22, -5.284, 10.58], [3.292, -4.011, 11.352], [-0.873, -3.99, 11.346], [3.33, -1.332, 11.372], [-0.863, -1.34, 11.342], [3.342, -6.674, 11.341], [1.1, -5.278, 12.033], [-3.002, -5.344, 11.905], [1.153, -2.647, 11.902], [5.341, -5.344, 11.914], [5.282, -2.732, 12.032], [2.153, -4.023, 12.596], [-2.046, -3.997, 12.575], [2.14, -1.324, 12.579], [6.339, -3.994, 12.579], [1.753, -6.7, 13.348], [2.748, -5.237, 13.623], [-1.522, -5.316, 13.548], [2.668, -2.632, 13.513], [-1.496, -2.698, 13.529], [6.984, -2.781, 13.553], [4.569, -10.569, 15.587], [5.418, -8.169, 15.56], [2.102, -11.022, 15.521], [7.047, -10.175, 15.526], [3.701, -13.013, 15.485], [8.784, -11.883, 15.635], [9.43, -9.512, 15.506], [6.218, -12.548, 15.551], [11.28, -11.255, 15.519], [8.022, -14.234, 15.574], [3.462, -11.548, 17.491], [4.302, -9.112, 17.477], [0.967, -12.043, 17.471], [5.951, -11.031, 17.481], [6.81, -8.629, 17.487], [7.642, -12.85, 17.53], [8.478, -10.464, 17.523], [5.093, -13.401, 17.485], [10.169, -12.302, 17.499], [10.968, -9.887, 17.488], [2.367, -12.493, 19.448], [3.202, -10.092, 19.448], [4.037, -7.691, 19.448], [4.872, -11.959, 19.448], [5.707, -9.558, 19.448], [6.542, -13.827, 19.448], [7.377, -11.426, 19.448], [8.212, -9.025, 19.448], [9.048, -13.293, 19.448], [9.883, -10.892, 19.448], [4.594, -10.536, 21.449], [5.429, -8.135, 21.449], [2.088, -11.07, 21.449], [7.099, -10.003, 21.449], [3.759, -12.938, 21.449], [8.769, -11.87, 21.449], [9.604, -9.469, 21.449], [6.264, -12.404, 21.449], [11.274, -11.337, 21.449], [7.934, -14.272, 21.449]]}, "run_times": ["search of a film's placings with PET-MAD (100 atoms): 93 s on 16 vCPUs (AMD EPYC).", "r²SCAN+rVV10 relaxation of a slab, 5 runs (40 to 100 atoms): 59 to 2,763 s each on 16 vCPUs (AMD EPYC, Intel Xeon).", "r²SCAN+rVV10 levels of a slab (100 atoms): 162 s on 16 vCPUs (AMD EPYC)."]}